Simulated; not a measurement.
{"formula": "SrBiGaS4", "space_group": "P2_1/m", "property": "refractive index and optical absorption", "method": {"name": "r²SCAN with spin–orbit coupling, by independent particles, with the shift that would give HSE06's gap without the coupling, and without excitons, local fields or phonons", "program": "dft", "known_error": "In our tests it missed 15 measured gaps of compounds of Tl, Pb or Bi by 0.4 eV on average, mostly too low, and eight refractive indices were 4% too high."}, "notes": ["Each transition is smeared by 0.1 eV, which limits how well an onset is placed.", "The remaining notes are on the crystal's structure and ground state.", "Without spin–orbit coupling, the gap in r²SCAN+rVV10 of a compound of Pb, Bi or Po can be far wider than the real one, as it is in PbTe and Bi₂Te₃.", "With spin–orbit coupling a gap in r²SCAN+rVV10 is usually too narrow, so it needn't be nearer the real one than the gap without."], "values": {"refractive_index_at_long_wavelengths": 2.73, "electronic_permittivity": 7.45, "refractive_index_at_589_nm": 3.26, "birefringence_at_long_wavelengths": 0.169, "birefringence_at_589_nm": 0.008, "abbe_number": null, "onset_of_direct_absorption_at_1_per_μm_eV": 2.17, "onset_above_band_gap_eV": 0.13, "onset_of_direct_absorption_at_10_per_μm_eV": 2.4, "direct_absorption_at_589_nm_per_μm": 0, "efficiency_of_an_ideal_solar_cell_0.5_μm_thick_by_direct_absorption_percent": 17.6}, "structure": {"cell": {"a": 6.602, "b": 6.72, "c": 8.05, "beta": 107.81}, "sites": [["Sr", "2e", 0.2434, 0.25, 0.4404], ["Bi", "2e", 0.2709, 0.25, 0.9556], ["Ga", "2e", 0.7296, 0.25, 0.8096], ["S", "2e", 0.938, 0.25, 0.6359], ["S", "2e", 0.942, 0.25, 0.0891], ["S", "4f", 0.4993, 0.0079, 0.2433]], "relaxed_in": "r²SCAN+rVV10", "starting_structure": "a calculated one from the Alexandria database"}, "ground_state": {"method": "r²SCAN+rVV10", "program": "dft", "energy_above_hull_meV_per_atom": 80, "magnetic_order": "none"}, "notes_on_the_results": {"notes": ["Every transition is moved up by 0.40 eV, which without the coupling would make the least direct gap 2.58 eV, as in HSE06. The coupling narrows r²SCAN's least direct gap by 0.41 eV, to 1.78 eV, which the shift makes 2.17 eV. It narrows r²SCAN's band gap by 0.39 eV, and the same change turns the 2.43 eV in HSE06 into 2.04 eV.", "The polarisations' onsets lie close together: their spread, from where one reaches 1 per μm to where all do, is 0.01 eV.", "Up to 9 eV, the mean ε₂, smoothed by 0.1 eV, has peaks of 6.7 at 3.3 eV and 9.0 at 5.1 eV.", "The mean index rises by 0.4106 from 656 to 486 nm, for an Abbe number of 5.5, which doesn't count, since the crystal absorbs at or near those wavelengths.", "Sunlight (AM1.5G) offers 13.8 mA/cm² above the band gap of 2.04 eV, of which a film 500 nm thick on a mirror, with no reflection at its front, absorbs 11.0 by direct transitions. With only the radiative loss of a perfect absorber with that gap, a film's efficiency would be 17.6%.", "Without the coupling, by the same functional and shift, absorption would reach 1 per μm at 2.62 eV, which is 0.19 eV above its band gap of 2.43 eV; the spread between polarisations would be 0.27 eV; the index at 589 nm would be 2.90; a film's efficiency would be 9.4%."]}, "run_times": {"this_property": ["r²SCAN single point (14 atoms, 24 k-points): 10 s on 4 vCPUs (AMD EPYC).", "r²SCAN single point (14 atoms, 120 k-points): 7 s on 16 vCPUs (AMD EPYC).", "r²SCAN single point with band energies, 3 runs (14 atoms, 24 k-points): from 8 s (bands at 45 k-points) to 13 s (bands at 87 k-points) on 16 vCPUs (AMD EPYC), summing to 30 s.", "HSE06 single point with band energies (14 atoms, 24 k-points, bands at 7 k-points): 28 s on 16 vCPUs (AMD EPYC).", "r²SCAN+SOC single point with band energies (14 atoms, 24 k-points, with a search for the band edges over many further k-points): 14 s on 16 vCPUs (AMD EPYC).", "r²SCAN+SOC single point with independent-particle optics (14 atoms, 30 k-points, 810-point k-mesh for the optics, 270 bands): 7.2 min on 16 vCPUs (AMD EPYC).", "r²SCAN single point with independent-particle optics (14 atoms, 30 k-points, 810-point k-mesh for the optics, 135 bands): 57 s on 16 vCPUs (AMD EPYC).", "r²SCAN single point with independent-particle optics (14 atoms, 60 k-points, 135 bands, k·p interpolation between the k-points): 76 s on 4 vCPUs (AMD EPYC).", "Together these used 2.6 vCPU-hours."]}}